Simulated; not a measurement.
{"property": "segregation of a dopant, solute or vacancy to a planar fault", "host": "Ir", "host_structure": "fcc", "fault": "intrinsic stacking fault on (1 1 1)", "guest": "Zn on a site of Ir", "series": ["Guests on sites of Ir at the intrinsic stacking fault on (1 1 1) in fcc Ir"], "definition": "A segregation energy is that of the cell with the guest at a site, less that with it at the reference, 12.2 Å from the fault's middle. A negative one means that the fault binds the guest.", "method": "r²SCAN, with plane waves and PAW, in a fixed periodic cell of 132 sites, in which the faults lie 24 Å apart and the guest 9.4 Å from its images. The learned potential PET-MAD, which knows no charge, relaxed 15 starts, with the guest or its neighbours pushed off each site. r²SCAN relaxed every atom, from each ideal site, keeping each start's symmetry. The plane waves faded out smoothly about a cutoff of 570 eV, with Gaussian smearing of 0.2 eV, and energies are taken to zero width. It was relaxed on 4×4×1 k-points, and its energy is on 7×7×2. The DFT code's search for lower electronic states ran on each final structure, on the coarser mesh, and included magnetic ones. PBEsol and RPBE repeated the main sites as single points on r²SCAN's structures, at 330 and 330 eV. The structures were scaled by 0.996 for PBEsol and 1.011 for RPBE, which brings the pure host to that functional's own volume. There is no spin–orbit coupling, and no vibration or temperature. Neighbours are listed out to 3.32 Å, or to 1.22 times the nearest one's distance if that is more.", "known_errors": "No segregation energy has been checked directly. The changes that they imply in an intrinsic fault's energy missed their check against four measured alloys of Cu and Ag, with 5 to 10% of solute: all fell, as measured, but the median error was 75% (8 mJ/m²), and the three of Cu fell too far. Wider or longer cells, or denser k-meshes, moved the energies of ten substitutional solutes in nonmagnetic elemental metals by 0.005 eV (5%) on average, and at most by 0.02. Larger cells weren't tried in compounds. A search with three times the starts and no symmetry changed one of 13 cases drawn at random, none of them an interstitial, by over 0.01 eV. That was Ni in TiN, by 0.06, which can leave its site in several directions. A metal's expansion is an estimate, corrected by the finer mesh's stress and a guessed stiffness, and can differ by 0.05 Å from its relaxed structure's.", "segregation_energy_on_the_site_nearest_the_fault's_middle_eV": {"r2SCAN": -0.328, "PBEsol": -0.31, "RPBE": -0.288}, "agreement": "The methods agree on the sign. They span 0.04, or 13% of their mean size.", "sites": [{"height_ang": -1.12, "segregation_energy_eV": {"r2SCAN": -0.328, "PBEsol": -0.31, "RPBE": -0.288}, "r2SCAN": {"without_the_guest": {"stacking": "hexagonal", "neighbours_ang": "9 Ir at 2.718, 3 Ir at 2.741", "bader_charge_e": -0.02}, "neighbours_ang": "12 Ir at 2.723", "move_off_the_site_ang": 0.02, "bader_charge_e": 0.7, "segregation_on_the_coarser_mesh_eV": -0.36}}, {"height_ang": -3.34, "segregation_energy_eV": {"r2SCAN": -0.111, "PBEsol": -0.085, "RPBE": -0.082}, "r2SCAN": {"without_the_guest": {"stacking": "cubic", "neighbours_ang": "6 Ir at 2.715, 6 Ir at 2.719", "bader_charge_e": 0.02}, "neighbours_ang": "6 Ir at 2.712, 6 Ir at 2.720", "move_off_the_site_ang": 0.01, "bader_charge_e": 0.72, "segregation_on_the_coarser_mesh_eV": -0.109}}, {"height_ang": -5.55, "segregation_energy_eV": {"r2SCAN": 0.032}, "r2SCAN": {"without_the_guest": {"stacking": "cubic", "neighbours_ang": "3 Ir at 2.713, 9 Ir at 2.720", "bader_charge_e": 0.0}, "neighbours_ang": "6 Ir at 2.717, 6 Ir at 2.725", "move_off_the_site_ang": 0.01, "bader_charge_e": 0.7, "segregation_on_the_coarser_mesh_eV": 0.041}}, {"height_ang": -10.0, "segregation_energy_eV": {"r2SCAN": -0.011}, "r2SCAN": {"without_the_guest": {"stacking": "cubic", "neighbours_ang": "12 Ir at 2.719", "bader_charge_e": 0.0}, "neighbours_ang": "6 Ir at 2.716, 6 Ir at 2.725", "move_off_the_site_ang": 0.0, "bader_charge_e": 0.7, "segregation_on_the_coarser_mesh_eV": -0.018}}, {"height_ang": -12.22, "role": "the reference", "stands_at_eV": 0.0, "r2SCAN": {"without_the_guest": {"stacking": "cubic", "neighbours_ang": "12 Ir at 2.719", "bader_charge_e": 0.0}, "neighbours_ang": "6 Ir at 2.716, 6 Ir at 2.725", "move_off_the_site_ang": 0.0, "bader_charge_e": 0.7}}], "change_in_the_fault's_energy_for_each_percent_of_those_sites_mJ_per_m2": {"about": "It's an estimate for dilute guests spread at random, with no segregation. One part sums the energies on the 6 atomic planes of Ir nearest the fault, and is uncertain by about 1.7, from the reference alone. The other is from the clean fault's energies in the DFT code under biaxial strains of ±2%, as each per cent changes the lattice by −0.015%, taken as alike along all axes.", "r2SCAN": -20.2, "its_parts": {"from_the_sites": -20.4, "from_the_lattice": 0.2}}, "relaxation_volume_at_the_reference_from_the_cell's_pressure_r2SCAN_ang3": -0.6, "clean_fault_r2SCAN": {"energy_mJ_per_m2": 437, "expansion_along_the_normal_ang": 0.01, "volume_for_each_site_ang3": 14.22}, "perfect_crystal_r2SCAN": {"space_group": "Fm-3m (225)", "unstrained_cell_to_which_the_indices_refer": {"a_ang": 3.845, "b_ang": 3.845, "c_ang": 3.845, "alpha": 90.0, "beta": 90.0, "gamma": 90.0}, "bulk_modulus_at_fixed_shape_and_sites_GPa": 377}, "structures_r2SCAN": {"about": "The atoms are those nearest the guest, in Å from it, with z along the fault's normal.", "cell_ang": [[8.157, -4.709, 0.0], [0.0, 9.419, 0.0], [0.0, 0.0, 24.431]], "at_a_height_of_-1.12_ang": ["Zn 0.000 0.000 0.000", "Ir 1.367 0.789 2.218", "Ir 1.354 2.361 -0.014", "Ir 2.722 -0.008 -0.014", "Ir -1.368 -2.353 -0.014", "Ir 0.000 -1.578 2.218", "Ir 1.368 -2.353 -0.014", "Ir -2.722 -0.008 -0.014", "Ir -1.367 0.789 2.218", "Ir -1.354 2.361 -0.014", "Ir 1.360 0.785 -2.226", "Ir 0.000 -1.570 -2.226", "Ir -1.360 0.785 -2.226", "Ir -2.706 -1.563 -2.221", "Ir 2.706 -1.563 -2.221", "Ir 0.000 3.125 -2.221", "Ir -2.712 -1.566 2.222", "Ir 2.712 -1.566 2.222", "Ir 0.000 3.131 2.222", "Ir 0.000 0.000 4.418", "Ir -1.359 -0.784 -4.440", "Ir 0.000 1.569 -4.440", "Ir 1.359 -0.784 -4.440", "Ir -4.078 -2.355 -0.013", "Ir 0.000 4.709 -0.013", "Ir 4.078 -2.355 -0.013", "Ir 2.720 3.136 -2.225", "Ir 4.076 0.788 -2.225", "Ir -1.355 -3.924 -2.225", "Ir 1.355 -3.924 -2.225"], "at_the_reference": ["Zn 0.000 0.000 0.000", "Ir 1.358 2.352 0.000", "Ir 2.716 0.000 0.000", "Ir -1.358 -2.352 0.000", "Ir 1.358 -2.352 0.000", "Ir -2.716 0.000 0.000", "Ir -1.358 2.352 0.000", "Ir 1.361 0.786 -2.227", "Ir -1.361 -0.786 2.227", "Ir 1.361 -0.786 2.227", "Ir 0.000 -1.571 -2.227", "Ir 0.000 1.571 2.227", "Ir -1.361 0.786 -2.227", "Ir 2.710 1.565 2.210", "Ir -2.710 -1.565 -2.210", "Ir 0.000 -3.129 2.210", "Ir 2.710 -1.565 -2.210", "Ir -2.710 1.565 2.210", "Ir 0.000 3.129 -2.210", "Ir 1.358 0.784 4.439", "Ir -1.358 -0.784 -4.439", "Ir 0.000 -1.569 4.439", "Ir 1.358 -0.784 -4.439", "Ir -1.358 0.784 4.439", "Ir 0.000 1.569 -4.439", "Ir -4.078 -0.789 2.218", "Ir 2.723 3.137 -2.218", "Ir -2.723 -3.137 2.218", "Ir 4.078 0.789 -2.218", "Ir 4.078 2.355 0.000"]}, "run_times": ["r²SCAN relaxation of the perfect crystal, in the DFT code (1 atoms): 14 s on 8 vCPUs (AMD EPYC).", "r²SCAN relaxation of a fault, with single points of it and of the perfect crystal, in the DFT code, in which at least one calculation stopped for want of memory (11 atoms): 489 s on 16 vCPUs (AMD EPYC).", "a search of a guest's sites and forms on the learned potential PET-MAD (132 atoms): 62 s on 16 vCPUs (AMD EPYC).", "r²SCAN runs of the wide cell without a guest, in the DFT code, 2 runs (132 atoms): 426 to 470 s each on 16 vCPUs (AMD EPYC, Intel Xeon).", "r²SCAN relaxation and single point of a guest at one site, in the DFT code, 5 runs (132 atoms): 2,214 to 3,567 s each on 16 vCPUs (AMD EPYC).", "PBEsol search for the perfect crystal's volume, in the DFT code (1 atoms): 5 s on 8 vCPUs (AMD EPYC).", "PBEsol single points on r²SCAN's structures, in the DFT code, 3 runs (132 atoms): 418 to 728 s each on 16 vCPUs (AMD EPYC, Intel Xeon).", "RPBE search for the perfect crystal's volume, in the DFT code (1 atoms): 4 s on 8 vCPUs (AMD EPYC).", "RPBE single points on r²SCAN's structures, in the DFT code, 3 runs (132 atoms): 314 to 728 s each on 16 vCPUs (AMD EPYC)."]}